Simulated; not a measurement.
{"formula": "BaCaMgSbP", "space_group": "Cmc2_1", "property": "point defect", "of": {"defect": "Ca vacancy"}, "method": {"name": "HSE06 supercell at one k-point, with the atoms held where r²SCAN+rVV10 left them after a search in PBEsol, and corrected for its size", "program": "VASP 6.6.1, with our DFT code for the band gap and the permittivities, and pydefect 0.10.1 for the correction"}, "notes": ["Charges from +4 to −2 were calculated, in a supercell of 50 atoms whose images lie 11.8 Å apart. There, at one mean-value k-point, away from Γ, VASP relaxed 31 defect structures with PBEsol, and then, with r²SCAN+rVV10, the best at each charge that the defect held. A relaxation stops, often at its first step in the second functional, once it is predicted to gain under 4 meV more in the first or 8 meV in the second, and that gain is counted. One that runs out of steps may have up to 50 meV left. The size correction (after Kumagai and Oba) uses a static permittivity of 13.8 to 16.6 by axis.", "The remaining notes are on the crystal's structure and ground state.", "Without spin–orbit coupling, a narrow gap in r²SCAN+rVV10 of a compound of Sb, Te, Hg or Tl can be too wide as well as too narrow."], "caution": "Some of these results are doubtful; see the notes after them.", "structure": {"cell": {"a": 4.514, "b": 17.364, "c": 7.668}, "sites": [["Ba", "4a", 0, 0.2166, 0], ["Ca", "4a", 0, 0.0333, 0.3654], ["Mg", "4a", 0, 0.4073, 0.1951], ["Sb", "4a", 0, 0.4344, 0.5741], ["P", "4a", 0, 0.1574, 0.6087]], "relaxed_in": "r²SCAN+rVV10", "starting_structure": "a calculated one from the Open Quantum Materials Database"}, "values": {"host_band_gap_eV": 1.3, "stable_charges": [2, -2], "further_charges_may_be_stable": true, "transition_levels": [{"charges": "+2/-2", "above_valence_band_eV": 0.21, "below_conduction_band_eV": 1.09}]}, "ground_state": {"method": "r²SCAN+rVV10", "program": "our DFT code", "energy_above_hull_meV_per_atom": 21, "magnetic_order": "none"}, "notes_on_the_results": {"notes": ["VASP then ran HSE06 on six of the defect's structures and on the perfect cell, with the atoms held. Those are the states that were stable in r²SCAN or might become so, and the hybrid hasn't tested any other charge. The valence-band top is the perfect cell's highest level, moved by r²SCAN's step from its k-point to the true top, and the gap of 1.3 eV is HSE06's by our DFT code. These values leave out spin–orbit coupling, which narrows the ground state's gap by 0.08 eV.", "As the Fermi level rises through the gap, the defect's charge goes from +2 to −2. (+2/−2) lies 0.21 eV above the valence-band top and 1.09 eV below the conduction-band bottom. It takes more than one electron at once (negative U), and there the charge +1 lies 0.58 eV higher, 0 lies 0.00 eV higher and −1 lies 0.07 eV higher by a hydrogen-like estimate.", "Counting from the valence-band top, the study from r²SCAN+rVV10's energies, in the same gap, has (+2/0) at 0.13 eV; (0/−2) at 0.22 eV.", "At a charge of −2, its nearest P (at first 2.85 Å away) moves about 0.15 Å outwards, its 4 nearest Sb (at first 3.22 to 3.26 Å away) move about 0.05 Å outwards, and its 2 nearest Mg (at first 3.40 Å away) move about 0.2 Å inwards. At a charge of +2, one Sb atom nearby moves 2.7 Å, into the empty site, and then has 1 P at 2.62 Å, 1 Mg at 3.14 Å and 2 Sb at 3.22 to 3.31 Å.", "At a charge of 0 or above, the vacancy's holes can bond the anions around it in many ways. So further starting structures brought those anions together, or moved one towards the empty site. The most promising new structures, if any, were also relaxed in r²SCAN+rVV10, and count where it finds them clearly lower. A still lower one isn't ruled out. That near the valence-band top, and at so high a charge, (+2/−2) may not lie in the gap at all, given the error of the correction for the cell's size.", "At a charge of +2 it has in effect become Sb on Ca's site beside a vacancy of Sb. No barrier to that change was calculated, so a plain vacancy may persist, with other levels. Only the nearest neighbours are listed, so longer bonds may be left out."], "on_the_method": {"known_error": "This sort of defect wasn't checked systematically, but donors' levels deeper than 0.1 eV were 0.3 eV from measured ones on average, and anion vacancies' 0.5 eV."}}, "run_times": {"this_property": ["Our DFT code, r²SCAN single point, 2 runs (10 atoms): 9 s (36 k-points) and 18 s (160 k-points) on 4 vCPUs (AMD EPYC).", "Our DFT code, r²SCAN single point with band energies, 2 runs (10 atoms, 36 k-points): 15 s (bands at 17 k-points) and 26 s (bands at 62 k-points) on 4 vCPUs (AMD EPYC).", "Our DFT code, HSE06 single point with band energies (10 atoms, 48 k-points, bands at 1 k-point): 1.9 min on 16 vCPUs (Intel Xeon).", "Our DFT code, r²SCAN single point with band energies (10 atoms, 80 k-points, bands at 4 k-points): 23 s on 4 vCPUs (Intel Xeon).", "Our DFT code, r²SCAN DFPT Γ-point phonons, permittivity and Born charges with their ground state (10 atoms, 80 k-points, 270-point k-mesh for the density and further k-points of its own for the field's response): 2.5 min on 16 vCPUs (Intel Xeon).", "pydefect, finite-size charge corrections, 35 runs: 2 to 3 s each on 4 vCPUs (AMD EPYC), summing to 86 s.", "Its runs, timed or not, include those on the perfect crystal, and the semilocal search for the defect's structures."]}}